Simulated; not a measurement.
{"formula": "Hf6PtBi2", "space_group": "P-62m", "property": "optical response and colour of a metal", "method": {"name": "r²SCAN", "program": "dft", "known_error": "In our tests on 21 metals, its reflectance near 633 nm missed the measured one by 4 percentage points in the median, but by 19 to 28 in copper, TiN and AuAl₂, and in an earlier test by 38 in VN."}, "notes": ["The spectrum is that of independent particles, without local fields or spin–orbit coupling. The free electrons' damping isn't calculated, but taken as 0.1 eV. The transitions between bands are smeared by 0.1 eV, and their lifetimes, which would smooth peaks and dips, are left out.", "A reflectance is a flat surface's at normal incidence, and the colour is that of its mirror reflection in daylight. They and ε are means over polarisations. The film is free-standing and has that mean ε, and the sunlight is AM1.5G. The sphere is far smaller than the wavelength, and a value for a range is a mean over photon energy.", "The lowest plasmon is taken as the first energy at which ε₁ rises through zero with an ε₂ under 2, or under 5 if that zero is sharp. The strongest peak of energy loss can lie far higher. Over 8 eV ε₁ often grazes zero, so the plasmon can be many eV wide, and another zero could have counted. Its energy hasn't been tested against measurement."], "caution": "Some of these results are doubtful; see the notes after them.", "values": {"unscreened_plasma_energy_of_free_electrons_eV": 3.4, "least_unscreened_plasma_energy_over_polarisations_eV": 1.56, "polarisation_of_plasmon_and_onset": "along c", "lowest_plasmon_eV": 17.71, "interband_onset_eV": null, "reflectance_percent": {"450 nm": 51, "550 nm": 53, "633 nm": 56, "650 nm": 57}, "permittivity_at_633_nm": {"ε1": -0.24, "ε2": 23}, "interband_ε2": {"0.5 eV": 31, "0.75 eV": 32, "1 eV": 27, "1.25 eV": 30, "1.5 eV": 29, "2 eV": 22, "3 eV": 14, "5 eV": 11}, "plasmonic_quality_−ε1/ε2_at_633_nm": 0.01, "colour_CIELAB": {"L*": 78, "a*": 1, "b*": 4, "C*": 4}, "sunlight_absorbed_by_an_opaque_piece_percent": 44, "daylight_through_a_10_nm_film_percent": 23, "width_of_hyperbolic_range_eV": 0.0, "absorption_of_a_small_sphere_in_water_um2_per_um3": {"400 to 700 nm": 14, "700 to 1350 nm": 4.1}, "mean_interband_ε2_from_800_to_2500_nm": 29}, "structure": {"cell": {"a": 7.87, "c": 3.684}, "sites": [["Hf", "3f", 0.3962, 0, 0], ["Hf", "3g", 0.7528, 0, 0.5], ["Pt", "1a", 0, 0, 0], ["Bi", "2d", "1/3", "2/3", 0.5]], "relaxed_in": "r²SCAN", "starting_structure": "a calculated one from the Open Quantum Materials Database"}, "ground_state": {"method": "r²SCAN", "program": "dft", "energy_above_hull_meV_per_atom": 0, "magnetic_order": "none"}, "notes_on_the_results": {"notes": ["The free electrons' plasma energy is 3.40 eV (1.6 across c and 5.5 along c). The plasmon is given for light polarised along c, where the crystal conducts best. That polarisation's ε₁ first rises through zero at 1.07 eV, but with an ε₂ of 19 that is too damped to count as a plasmon. The lowest zero that is sharp, or has little loss, is the plasmon at 17.71 eV.", "For light polarised along c, the ε₂ of the transitions between bands is already over 1 at 0.3 eV, the lowest energy that is looked at, so no onset is given. A clear window, in which it stays under 1 just above the plasmon, is looked for only where the plasmon lies under 5 eV.", "At 633 nm, by axis, ε is 2.1 + 22i across c and −5.0 + 24i along c. Depending on the polarisation, it reflects 54% across c and 61% along c, a contrast of 7 points.", "The absorption of a small sphere of it in water has no strong, clear peak between 0.5 and 5 eV, but rises to 44 μm² per μm³ by 5 eV. The sphere's plasmon needs ε₁ near −3.5 and a small ε₂.", "From 1.74 eV to 3.37 eV, ε₁ is negative for one polarisation and positive for another, and that is the widest of several such stretches. But to count as hyperbolic it has to be larger in size than ε₂ in both, and no such range is 0.05 eV wide. Within that stretch it comes nearest at 3.10 eV, where ε is 4.2 + 16i across c and −3.0 + 12i along c.", "Its free electrons move almost only along one direction. Such a metal often opens a gap by a Peierls distortion, which needs a larger cell or less symmetry than the relaxation allows."]}, "run_times": {"this_property": ["r²SCAN single point with independent-particle optics (9 atoms, 432 k-points, 196 bands, k·p interpolation between the k-points): 2.3 min on 4 vCPUs (AMD EPYC)."]}}